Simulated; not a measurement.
{"series": "Substitutes for Ga, and its vacancy, at the 90° Shockley partial (Ga core; double period) in GaSb", "what_changes": "the defect", "about": "These values are gathered from the members' own records, and the series may have further members that aren't given here. A pair of members is compared in the methods that have both. The methods disagree on it if two put it in opposite orders, each by more than any stated margin, and it's otherwise too close to tell if one is within that margin. Signs are counted likewise. A percentage is null where the mean size is within the margin. Agreement between methods doesn't show that they're right.", "quantities": [{"quantity": "the binding energy at the best place found, with the Fermi level at mid-gap unless a note says otherwise, in eV (positive for attraction)", "methods_and_checks": ["Plane-wave PAW DFT, on periodic arrays of dislocations 1 to 4 nm apart. r²SCAN relaxed the structures, and the other methods are single points. This kind of calculation missed its small check against measurements. In Si, r²SCAN binds neutral O 44% and neutral B 90% more strongly than measured, and neutral Au 53% more weakly, though measurements average over sites. A weaker check of sites, mostly against images of nitride alloys, passed with 9 of 10: in eight cases in GaN, AlN and diamond (four from one experiment) r²SCAN puts the solute on the observed side of the core, as its size alone would, and in GaN it picks the dislocation that gathers more Al, but not the one that gathers more Mg. Binding energies in other hosts, and the charge levels, are unchecked."], "members": [{"member": "vacancy", "note": "Its charge is +1 at the core and −3 in the perfect crystal. Its record lists doubts.", "r²SCAN": 0.97, "HSE06": 1.13, "dielectric-dependent r²SCAN hybrid": 0.99}, {"member": "Be", "note": "Its charge is −1 at the core and −1 in the perfect crystal. Its record lists doubts."}, {"member": "B", "note": "Its record lists doubts.", "dielectric-dependent r²SCAN hybrid": 0.45}, {"member": "C", "note": "Its charge is +1 at the core and +1 in the perfect crystal. The guest has left its site and is bonded to Ga, as when it changes places with a neighbour, both at the core and in the perfect crystal. Its record lists doubts.", "r²SCAN": 1.47, "HSE06": 1.56, "dielectric-dependent r²SCAN hybrid": 1.53}, {"member": "Mg", "note": "Its charge is −1 at the core and −1 in the perfect crystal. Its record lists doubts.", "HSE06": 0.2}, {"member": "Al", "note": "Its record lists doubts.", "r²SCAN": 0.04, "HSE06": 0.03, "dielectric-dependent r²SCAN hybrid": 0.04}, {"member": "Si", "note": "Its charge is +1 at the core and +1 in the perfect crystal. Its record lists doubts.", "r²SCAN": 0.55, "HSE06": 0.58, "dielectric-dependent r²SCAN hybrid": 0.57}, {"member": "P", "note": "Its charge is +2 at the core and +1 in the perfect crystal. The guest has left its site and is bonded to Ga, as when it changes places with a neighbour, both at the core and in the perfect crystal. Its record lists doubts.", "r²SCAN": 1.3, "HSE06": 1.41, "dielectric-dependent r²SCAN hybrid": 1.34}, {"member": "Ti", "note": "Its record lists doubts."}, {"member": "Cr", "note": "Its charge is −1 at the core and −1 in the perfect crystal. Its record lists doubts."}, {"member": "Mn", "note": "Its charge is −1 at the core and −1 in the perfect crystal. Its record lists doubts."}, {"member": "Fe", "note": "Its charge is −1 at the core and −1 in the perfect crystal. Its record lists doubts.", "r²SCAN": 0.09, "HSE06": 0.1, "dielectric-dependent r²SCAN hybrid": 0.1}, {"member": "Ni", "note": "Its charge is 0 at the core and −1 in the perfect crystal. Its record lists doubts.", "r²SCAN": 0.36, "HSE06": 0.4, "dielectric-dependent r²SCAN hybrid": 0.32}, {"member": "Cu", "note": "Its charge is 0 at the core and −2 in the perfect crystal. Its record lists doubts.", "r²SCAN": 0.22, "HSE06": 0.27}, {"member": "Zn", "note": "Its charge is −1 at the core and −1 in the perfect crystal. Its record lists doubts.", "r²SCAN": -0.05, "HSE06": -0.04, "dielectric-dependent r²SCAN hybrid": -0.05}, {"member": "Ge", "note": "Its charge is +1 at the core and +1 in the perfect crystal. Its record lists doubts.", "r²SCAN": 0.62, "HSE06": 0.65, "dielectric-dependent r²SCAN hybrid": 0.64}, {"member": "Cd", "note": "Its charge is −1 at the core and −1 in the perfect crystal. Its record lists doubts."}, {"member": "In", "note": "Its record lists doubts.", "r²SCAN": 0.2, "HSE06": 0.2}, {"member": "Sn", "note": "Its charge is +1 at the core and +1 in the perfect crystal. Its record lists doubts.", "r²SCAN": 0.62, "HSE06": 0.65, "dielectric-dependent r²SCAN hybrid": 0.65}, {"member": "Sb", "note": "Its charge is +2 at the core and +2 in the perfect crystal. Its record lists doubts.", "r²SCAN": 1.3, "HSE06": 1.34, "dielectric-dependent r²SCAN hybrid": 1.34}, {"member": "Au", "note": "Its charge is 0 at the core and −2 in the perfect crystal. Its record lists doubts.", "r²SCAN": 0.76, "HSE06": 0.78, "dielectric-dependent r²SCAN hybrid": 0.76}]}]}